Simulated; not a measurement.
{"material": "amorphous SiO₂", "defect": "F in place of O", "method": "These results are calculated by density functional theory, in the hybrid HSE06 unless a key names another functional. The film is modelled by 6 periodic cells, with no surface, which were chosen from 12 for a low energy, a wide gap and few dangling bonds. First the learned potential PET-MAD-S 1.6 quenched them from the melt at about 80 K/ps, with springs to keep hot anions from pairing. r²SCAN then aged each by keeping whichever of over 100 local disturbances lowered it, and r²SCAN+rVV10 relaxed it to zero stress. Plain r²SCAN then relaxed its atoms once more. Each site is a random O atom of a cell. The film only relaxes about the defect, and isn't melted or annealed with it, so an impurity that was there during growth may be bonded otherwise. Our plane-wave PAW DFT code relaxed each charge at fixed volume and spin, first in r²SCAN (500 eV) from distorted starts and from the neighbouring charges' structures, and then in HSE06 (450 eV) from the best of those, at the k-point (¼, ¼, ¼), with Γ too for the band edges. Spin–orbit coupling and zero-point motion are left out. Charged cells have Kumagai and Oba's correction, and vertical levels that of Gake et al., both in our own code, with the film's dielectric constants from perturbation theory in r²SCAN, at Γ in one to three of its cells.", "known_error": "In our tests, mostly on vacancies, H and main-group guests in oxides and nitrides, a site's thermodynamic level in HSE06 moved by 0.05 eV in VASP at the same structures (root mean square), by 0.2 in a cell four times as large, and by 0.2 with 60% more starts, which moved a mean of six sites by 0.1. Most hardly moved, and a few by 1 eV or more. Those starts moved HSE06's vertical levels by 0.4 eV, and formation energies in both HSE06 and r²SCAN by 0.2, apart from two sites in Si₃N₄. Where we compared them, HSE06's gaps of such cells lay from about 1.5 eV under measured ones (SiO₂ and AlN) to about 1 over (Nb₂O₅), so whether a level near an edge is in a real film's gap isn't settled.", "check_against_measurements": "In HSE06, eleven vertical levels in amorphous oxides were 0.9 eV from measured absorption, photoemission and detrapping energies (root mean square), which misses our bar of 0.6, though an absorption also has the attraction that these leave out. The error in a change was 1.2 eV, against 2.1 for predicting none. HSE06's thermodynamic levels in two silicate glasses failed against redox potentials in melts: under 80% of pairs were in order, and changes were worse than predicting none. A melt compensates each charge and these cells don't, and the errors follow the defect's charge, by about 1 eV for each unit.", "warnings": ["Some of these results are doubtful; see the notes after them."], "definitions": "A level is the Fermi level at which two relaxed charges are equal in energy, whatever barrier lies between them. A vertical level keeps the atoms of its first charge, and has no attraction between electron and hole. Each method's edges are its own highest filled and lowest empty levels of the same cell with nothing added. They can be tail states, and they and the film's own traps can lie on the miscoordinated atoms that a fast quench leaves. U is the level at which a charge gains an electron less that at which it loses one. It is given only at sites where every carrier is on or beside the defect, so its mean needn't be the difference of the mean levels. A carrier counts as spread if under about half of it lies in a sphere of 15 atoms' volume. So small a cell can't hold a shallow, hydrogen-like state. A state with no unpaired electron is spin-restricted. Each method has its own state of each charge, which is the lowest that it found, except that one with a spread carrier has to be 0.7 eV lower to count, and one with a carrier trapped elsewhere 0.5 eV. Charges that weren't tried can be lower, as the film itself can trap further carriers. A bond is any contact within 0.45 Å of the covalent radii's sum that no third atom bridges at over 80°. Formation energies have the Fermi level at the method's own valence edge, and exchange atoms with F₂ molecules and O₂ molecules. They leave out what the glass itself gained, where undoing the defect shows a gain. An atom's spin or share is that in its Voronoi cell.", "charges_tried": ["+1", "0", "−1"], "site": "6 of 6", "place_angstrom": [1.41, 6.48, 6.14], "bonds_of_the_O_that_was_there_in_r2scan": "Si at 1.62, Si at 1.63 Å", "the_host_cells_atoms_by_number_of_bonds_in_r2scan": {"O": {"2": 72}, "Si": {"4": 36}}, "structure_before_relaxing_made_from_the_r2scan_host": {"lattice_angstrom": [[11.895, -0.315, -0.535], [-0.315, 11.763, -0.245], [-0.535, -0.245, 11.568]], "positions_angstrom": {"O1": [7.01, 2.31, 7.44], "O2": [3.79, 7.68, 5.48], "O3": [6.27, 6.72, 5.61], "O4": [5.13, 6.77, 0.76], "O5": [3.93, 9.84, 2.13], "O6": [6.2, 2.15, 0.77], "O7": [4.77, 0.91, 2.58], "O8": [8.99, 0.63, 6.83], "O9": [10.83, 5.07, 5.82], "O10": [11.4, 1.51, 8.77], "O11": [4.18, 3.23, 3.4], "O12": [0.66, 2.2, 5.0], "O13": [10.05, 10.08, 6.47], "O14": [0.04, 6.63, 8.41], "O15": [2.13, 10.5, 0.28], "O16": [8.41, 5.44, 6.81], "O17": [2.08, 1.24, 6.97], "O18": [3.14, 10.77, 6.29], "O19": [2.69, 3.73, 0.5], "O20": [10.22, 3.77, 8.01], "O21": [8.09, 3.7, -0.16], "O22": [11.34, 9.87, 0.41], "O23": [8.19, 1.07, -0.55], "O24": [7.39, 6.51, 1.95], "O25": [7.14, 1.1, 5.07], "O26": [2.71, 5.65, 10.67], "O27": [1.07, 5.8, 0.58], "O28": [11.13, 7.71, 5.82], "O29": [10.66, 0.18, 4.89], "O30": [2.34, 1.82, 2.39], "O31": [4.39, 5.68, 4.0], "O32": [10.57, 6.44, 10.13], "O33": [2.72, 7.92, 7.86], "O34": [10.15, 0.17, 10.63], "O35": [3.76, 1.35, 0.21], "O36": [8.92, 3.07, 5.81], "O37": [5.31, 3.92, 5.64], "O38": [3.78, 5.61, 7.1], "O39": [8.96, 4.37, 2.26], "O40": [5.44, 11.28, 0.52], "O41": [9.53, -0.34, 1.28], "O42": [0.64, 4.11, 9.96], "O43": [2.88, 8.02, 0.55], "O44": [6.59, 4.36, 3.34], "O45": [10.07, 8.13, 8.19], "O46": [5.7, 10.63, 5.77], "O47": [10.46, 4.79, 0.2], "O48": [4.04, 7.93, 10.1], "O49": [5.84, 2.22, 9.77], "O50": [2.49, 10.02, 9.41], "O51": [0.55, 3.34, 7.46], "O52": [8.44, 6.0, 4.28], "O53": [2.68, 3.6, 5.96], "O54": [6.37, 9.0, 1.28], "O55": [4.45, 3.1, 7.88], "O56": [3.46, 1.0, 4.77], "O57": [0.42, 8.62, 10.13], "O58": [10.0, 2.28, 0.91], "O59": [5.52, 7.82, 3.32], "O60": [1.1, 1.72, 0.12], "O61": [11.25, 7.17, 1.14], "O62": [8.12, 10.59, 4.76], "O63": [6.15, 10.86, 3.13], "O64": [8.51, 7.96, 6.07], "O65": [1.36, 9.08, 2.39], "O66": [5.13, 0.51, 7.88], "O67": [4.7, 9.65, 8.07], "O68": [0.16, 11.23, 9.79], "O69": [-0.16, 0.5, 3.05], "O70": [0.94, 11.39, 4.85], "O71": [10.65, 9.41, 2.6], "Si72": [6.69, 2.12, 11.11], "Si73": [2.58, 0.16, 5.86], "Si74": [11.22, 7.31, 8.96], "Si75": [-0.22, 8.99, 2.05], "Si76": [2.59, 9.38, 1.37], "Si77": [11.45, 6.03, 0.0], "Si78": [4.05, 4.07, 6.67], "Si79": [5.48, 10.26, 1.8], "Si80": [9.93, 8.48, 6.62], "Si81": [5.12, 0.99, 1.01], "Si82": [1.14, 10.05, 10.3], "Si83": [6.65, 11.24, 4.6], "Si84": [9.39, 3.79, 0.82], "Si85": [8.01, 1.81, 6.27], "Si86": [10.57, 10.74, 1.59], "Si87": [7.88, 6.53, 5.71], "Si88": [9.61, 0.86, 0.18], "Si89": [4.62, 10.83, 6.95], "Si90": [1.51, 4.69, 11.2], "Si91": [9.32, 11.23, 5.64], "Si92": [5.01, 7.03, 4.63], "Si93": [6.11, 7.49, 1.82], "Si94": [2.91, 6.91, 6.63], "Si95": [7.85, 5.31, 2.94], "Si96": [2.47, 2.16, 0.8], "Si97": [-0.25, 3.35, 8.85], "Si98": [0.13, 0.71, 4.62], "Si99": [1.46, 2.62, 6.36], "Si100": [9.59, 4.33, 6.61], "Si101": [5.17, 4.27, 4.07], "Si102": [5.61, 2.02, 8.21], "Si103": [-0.3, 0.79, 10.53], "Si104": [3.52, 8.88, 8.88], "Si105": [3.64, 1.73, 3.36], "Si106": [3.45, 6.96, 11.27], "Si107": [-0.07, 6.61, 6.78], "F108": [1.41, 6.48, 6.14]}}, "gap_in_hse06_ev": 7.48, "gap_in_r2scan_ev": 6.37, "levels": [{"charges": "+1/0", "above_valence_edge_in_hse06_ev": 4.8, "below_conduction_edge_in_hse06_ev": 2.68, "above_valence_edge_in_r2scan_ev": 3.89, "notes_on_hse06": ["Here the spin changes on the atoms beside the F, and hardly on the F itself."]}, {"charges": "0/−1", "above_valence_edge_in_hse06_ev": 4.94, "below_conduction_edge_in_hse06_ev": 2.54, "above_valence_edge_in_r2scan_ev": 4.13, "notes_on_hse06": ["Here the spin changes on the atoms beside the F, and hardly on the F itself."]}], "vertical_levels": [{"from_charge": "+1", "to_charge": "0", "above_valence_edge_in_hse06_ev": 7.23, "below_conduction_edge_in_hse06_ev": 0.25}, {"from_charge": "0", "to_charge": "+1", "above_valence_edge_in_hse06_ev": 1.72, "below_conduction_edge_in_hse06_ev": 5.77}, {"from_charge": "0", "to_charge": "−1", "above_valence_edge_in_hse06_ev": 7.44, "below_conduction_edge_in_hse06_ev": 0.04}], "u_by_charge_in_hse06_ev": {"0": 0.14}, "states_in_hse06": [{"charge": "+1", "unpaired_electrons": 0, "lowest_of_the_charges_tried_at_fermi_levels": "below 4.80 eV", "formation_energy_in_hse06_ev": -2.17, "formation_energy_in_r2scan_ev": -1.28, "correction_included_in_hse06_ev": 0.45, "bonds_of_the_added_F": "Si at 1.74, Si at 1.81 Å", "unpaired_electrons_tried_in_either_method": [0], "starts": {"HSE06": 1, "r²SCAN": 9}, "largest_force_ev_per_angstrom": 0.012, "relaxed_positions_of_atoms_that_moved_over_0.15_angstrom": {"Si94": [3.09, 6.96, 6.7], "Si107": [-0.2, 6.63, 6.86]}}, {"charge": "0", "unpaired_electrons": 1, "carriers": "on or beside the defect", "lowest_of_the_charges_tried_at_fermi_levels": "above 4.80 eV and below 4.94 eV", "formation_energy_in_hse06_ev": 2.64, "formation_energy_in_r2scan_ev": 2.61, "bonds_of_the_added_F": "Si at 1.58 Å", "atoms_with_most_spin": [{"atom": "Si107", "spin": 0.64, "from_the_added_atom_angstrom": 2.7, "bonds": "O at 1.64, O at 1.64, O at 1.64 Å"}, {"atom": "F108", "spin": 0.11}], "unpaired_electrons_tried_in_either_method": [1], "starts": {"HSE06": 1, "r²SCAN": 16}, "largest_force_ev_per_angstrom": 0.052, "relaxed_positions_of_atoms_that_moved_over_0.15_angstrom": {"O2": [4.18, 7.95, 5.5], "O3": [6.39, 6.67, 5.51], "O4": [5.24, 6.8, 0.62], "O7": [4.84, 1.08, 2.62], "O11": [4.06, 3.39, 3.34], "O14": [-0.25, 6.53, 8.67], "O24": [7.5, 6.55, 1.85], "O28": [11.2, 7.69, 6.04], "O31": [4.35, 5.84, 4.03], "O32": [10.32, 6.57, 10.36], "O33": [2.69, 7.96, 7.67], "O38": [3.87, 5.72, 7.0], "O44": [6.49, 4.52, 3.26], "O45": [9.93, 8.19, 8.3], "O47": [10.52, 4.76, 0.34], "O48": [3.96, 7.88, 9.97], "O50": [2.37, 9.94, 9.35], "O53": [2.61, 3.71, 6.05], "O59": [5.67, 7.83, 3.2], "O61": [11.29, 7.14, 1.32], "Si74": [11.02, 7.33, 9.13], "Si92": [5.18, 7.13, 4.55], "Si93": [6.22, 7.53, 1.69], "Si94": [3.18, 7.07, 6.43], "Si101": [5.08, 4.4, 4.01], "Si107": [-0.15, 6.52, 7.03], "F108": [1.98, 6.74, 5.46]}}, {"charge": "−1", "unpaired_electrons": 0, "carriers": "on or beside the defect", "lowest_of_the_charges_tried_at_fermi_levels": "above 4.94 eV", "formation_energy_in_hse06_ev": 7.58, "formation_energy_in_r2scan_ev": 6.74, "correction_included_in_hse06_ev": 0.41, "bonds_of_the_added_F": "Si at 1.65 Å", "shortest_new_or_shortened_unbridged_contacts_between_the_films_cations": ["Si94–Si107 at 2.54 Å"], "unpaired_electrons_tried_in_either_method": [0, 2], "starts": {"HSE06": 1, "r²SCAN": 22}, "largest_force_ev_per_angstrom": 0.044, "relaxed_positions_of_atoms_that_moved_over_0.15_angstrom": {"O14": [0.17, 6.62, 8.19], "O32": [10.77, 6.31, 9.99], "O38": [3.63, 5.59, 7.14], "O61": [11.27, 7.21, 0.99], "Si74": [11.36, 7.2, 8.78], "Si94": [2.66, 6.88, 6.66], "Si107": [0.14, 6.63, 6.42], "F108": [0.39, 6.45, 4.8]}}], "notes_on_the_results": {"warnings": ["HSE06 often shares a hole between two O in silica, as at five of our six sites of Al there, where spin resonance finds it on one."]}}